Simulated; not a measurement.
{"formula": "K2LiMnCl5", "space_group": "Cmc2_1", "property": "magnetic ground state among collinear orders", "method": {"name": "r²SCAN+U+rVV10 (U = 1.7 eV on Mn)", "program": "dft", "known_error": "On oxides and halides with a U in our tests, it told rightly whether a magnet has a net moment or is an antiferromagnet in 158 of 184, missed measured ordered moments by 0.3 μB on average, and gave an order to 10 of 11 that really have none. Its competing phases and elements may have used any of our builds. Put on one zero, their energies agreed within 0.13 meV per atom in nine of ten, but about one magnetic run in fifty ended in another state."}, "notes": ["The moments are spins alone, and a site's is that within a sphere whose radius is about 0.4 of its atom's shortest bond.", "A label such as Cl2 counts that element's sites, in the structure's order.", "In our tests on five chlorides and bromides, the gap in r²SCAN with a U was up to 1.5 eV too narrow."], "caution": "Some of these results are doubtful; see the notes after them.", "values": {"magnetic_order": "antiferromagnetic", "kind_of_order_is_decided_in_this_method": true, "net_moment_μB_per_formula_unit": 0.0, "site_moments_μB": {"Mn": [4.39, -4.39], "Cl2": [0.03, -0.03], "Cl5": [0.03, -0.03]}, "list_of_orders": [{"order": "the ground state's order (spins opposed in all of the Mn–Mn pairs at 4.06 Å, none at 6.77 Å and half at 8.68 Å)", "energy_meV_per_magnetic_atom": -17.3}, {"order": "spins opposed in all of the Mn–Mn pairs at 4.06 Å, half at 6.77 Å and half at 8.68 Å", "energy_meV_per_magnetic_atom": -17.1}, {"order": "spins opposed in all of the Mn–Mn pairs at 4.06 Å, all at 6.77 Å and half at 8.68 Å", "energy_meV_per_magnetic_atom": -17.0}, {"order": "spins opposed in none of the Mn–Mn pairs at 4.06 Å, all at 6.77 Å and all at 8.68 Å", "energy_meV_per_magnetic_atom": -0.4}, {"order": "parallel spins", "energy_meV_per_magnetic_atom": 0}]}, "structure": {"cell": {"a": 4.057, "b": 18.106, "c": 12.006}, "sites": [["K", "4a", 0, 0.1242, 0], ["K", "4a", 0, 0.1178, 0.3747], ["Li", "4a", 0, 0.2318, 0.669], ["Mn", "4a", 0, 0.4138, 0.2148], ["Cl", "4a", 0, 0.036, 0.634], ["Cl", "4a", 0, 0.3003, 0.326], ["Cl", "4a", 0, 0.3115, 0.0546], ["Cl", "4a", 0, 0.3553, 0.6846], ["Cl", "4a", 0, 0.4857, 0.3856]], "relaxed_in": "r²SCAN+U+rVV10 (U = 1.7 eV on Mn)", "starting_structure": "a calculated one from the Alexandria database"}, "ground_state": {"method": "r²SCAN+U+rVV10", "program": "dft", "energy_above_hull_meV_per_atom": 45}, "notes_on_the_results": {"notes": ["By their coarse meshes of k-points, the list's energies can be several meV off.", "Spins are opposed in all of the Mn–Mn pairs at 4.06 Å.", "This is the lowest state found from eight collinear starts. The list's distances and energies, per Mn, are from rougher runs with fewer k-points, on the structure relaxed from parallel spins. With the full k-points, and relaxed only where that promised a gain, this state lies 17.3 meV per Mn below parallel spins. Relaxing this order promised next to no gain, so its structure is the one to which the parallel start relaxed. The list leaves out further states, from −0.2 up."]}}